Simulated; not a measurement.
{"film": "amorphous In–Ga–Zn oxide (In:Ga:Zn = 3:2:1)", "defect": "an oxygen vacancy", "method": "Plane-wave PAW DFT in VASP 6.6.1, with the potentials In_d, Ga_d_GW, Zn, O and H, at 450 eV, in a periodic amorphous cell of about 72 metal atoms, made self-consistent at the one k-point (¼, ¼, ¼). Each run begins with a rough one in PBEsol, which in a charged cell gives a BRMIX warning, as it starts from neutral atoms. Every run is a single point at a structure that r²SCAN relaxed in our DFT code, in a cell that a learned potential had quenched. A defect's structure is a minimum from a search about one site. It needn't be the lowest there, nor its charge the stable one. The cell has one defect for about 100 O, and a uniform background cancels any charge. Its O are matched to the perfect film's by the least movement, which also names any vacant site, and a distance from the defect is from the nearest of that site and its H. r²SCAN and LAK are meta-GGAs, and HSE06 is a screened hybrid. A quadrupole coupling, as NMR sees it, is C_Q = eQV_zz/h, where V_zz is the largest principal value in size of the electric field gradient at the nucleus, with the atoms at rest and no spin. η is that tensor's asymmetry, from 0 to 1, and near 1 the sign of C_Q means little. Q is 2.85783 for ²H, −25.58 for ¹⁷O, 772 for ¹¹⁵In, 107 for ⁷¹Ga and 122 for ⁶⁷Zn, in mb (Pyykkö, Mol. Phys. 116, 1328, 2018), the last good to 8%. The cores are frozen, so their polarisation is left out. The atoms described are any H, any hydroxyl's O, the nearest metal to any H on metal and, where electrons are trapped, the nearby metal or pair of metals whose spheres gain most s electrons in r²SCAN. Beside an H, those must also match the metals that hold the electrons in our DFT code. If that leaves no O or no metal, the most changed one is added, which is that within 4 Å whose 1s level the defect moves most, up or down. In, Ga and Zn count as bonded to O within 2.65, 2.35 and 2.5 Å, and to H within 2.45, 2.2 and 2.25, and H to O within 1.3.", "film's_making": "The film is modelled by 8 cubic, periodic and stoichiometric cells of 174 atoms, with no surface and no hydrogen of their own. A learned potential cooled each from a melt, at 10 K/ps from 1,900 to 700 K, at no pressure. r²SCAN relaxed the cells to zero pressure, though a cube keeps a shear stress of about 1 GPa, and aged them: it put a vacancy (neutral, and +2) or a proton at each O, or a hydride beside each metal atom, relaxed, undid that and relaxed again, and kept any form that was over 0.04 eV lower with no O–O or metal–metal bond. A wider search can still find lower ones. A sputtered or ALD film isn't made so, and its structure may differ.", "known_errors": "Against PySCF's r²SCAN with all electrons in 11 small molecules, the gradients at In, Ga and Zn were on average 10 to 12% too small with the usual potentials, and 2 to 4% with semicore ones, which free the next s and p shells. With either they were about 4% too small at O, and 3% too large at H. In four cells of amorphous InGaZnO₄, semicore potentials raised In's by 10%, Ga's by 9% and Zn's by 4%. No value here is corrected for that. In five defects' cells with the usual potentials, a cutoff of 600 eV or four k-points moved an element's in r²SCAN by under 1% on average. No larger cell was tried, and no second code has repeated a film.", "lab_check": "Against seven measured couplings of Zn, Ga and O in crystalline oxides and hydroxides, r²SCAN's median miss was 20%, which misses our bar of 15%, LAK's 20% and HSE06's 18%. r²SCAN's were 20 to 26% too small at three Ga, 43% at the one Zn, and up to 17% too large at three O. With semicore potentials, which we tried afterwards, its median miss was 18%. We found none at In or H, or in a film.", "series": "Quadrupole couplings: oxygen vacancies in amorphous In–Ga–Zn oxide (In:Ga:Zn = 3:2:1)", "cell": {"name": "cell 6, site 85", "atoms_with_no_defect": "In36 Ga24 Zn12 O102", "side_Å": 13.09, "film's_density_g/cm³": 6.15}, "charge": "0", "metals_about_the_vacant_site_in_the_perfect_film": "In3", "atoms_within_4_Å_of_the_defect_or_described_below,_by_their_numbers_in_this_cell,_xyz_in_Å": "the vacant site: 0.00 0.00 0.00; In 3: -0.73 0.65 1.38; In 18: 0.91 -1.73 -0.34; In 2: -0.53 1.46 -1.70; O 130: -1.33 2.34 0.14; O 160: -0.17 -1.84 -2.10; O 142: 2.74 -0.77 -0.32; O 154: -2.33 0.30 -1.71; Ga 48: -1.96 -1.52 -1.70; O 80: 0.47 -2.86 1.42; O 103: 1.34 2.42 -1.70; O 121: -2.31 -2.29 -0.09; O 115: 0.32 2.38 2.28; O 118: -2.91 0.33 1.67; Ga 40: 3.23 -0.07 1.26; Zn 63: 0.86 -1.65 2.99; O 137: -0.54 -0.29 3.50; O 101: 2.88 1.81 1.06; Ga 37: 2.88 2.27 -0.76; Ga 53: -3.32 -1.40 1.20; O 77: 2.58 -0.70 2.84; O 139: -0.57 0.86 -3.80", "about_this_form": ["In r²SCAN this form's highest filled level lies 0.3 to 0.7 eV under the conduction edge. "], "nuclei": [{"nucleus": "¹⁷O of atom 154", "is": "the most changed O within 4 Å", "neighbours_(and_how_many_O_each_metal_has)": "Ga at 1.86 Å (4 O), Zn at 1.92 Å (4 O), In at 2.15 Å (5 O)", "from_the_defect_Å": 2.91, "in_the_perfect_film": "Ga at 1.85 Å (4 O), Zn at 1.89 Å (4 O), In at 2.17 Å (6 O)", "moved_from_there_Å": 0.05, "in_the_perfect_film_in_r²SCAN": {"C_Q_MHz": 4.85, "η": 0.57}, "C_Q_MHz": {"r²SCAN": 5.16, "LAK": 4.86, "HSE06": 5.33}, "η": {"r²SCAN": 0.34, "LAK": 0.34, "HSE06": 0.31}}, {"nucleus": "¹¹⁵In of atom 3", "is": "a metal with a share of the trapped electrons", "neighbours": "O at 2.18, 2.21, 2.23 and 2.32 Å; nearest metal In at 3.19 Å", "from_the_defect_Å": 1.69, "in_the_perfect_film": "O at 2.08, 2.11, 2.14, 2.15 and 2.18 Å; nearest metal Zn at 3.09 Å", "moved_from_there_Å": 0.4, "s_electrons_gained_in_r²SCAN": 0.14, "in_the_perfect_film_in_r²SCAN": {"C_Q_MHz": -94, "η": 0.7}, "C_Q_MHz": {"r²SCAN": -107, "LAK": -116, "HSE06": -118}, "η": {"r²SCAN": 0.38, "LAK": 0.45, "HSE06": 0.38}}], "other_atoms_within_4_Å": {"columns": "the atom (and its neighbours), its distance from the defect in Å, C_Q in MHz in the perfect film in r²SCAN, the same here in r²SCAN, LAK and HSE06, and η here in r²SCAN", "rows": ["In 18 (4 O, was 5 O) 1.98 147 -122 -114 -126 0.96", "In 2 (5 O, was 6 O) 2.30 160 224 218 239 0.54", "O 130 (In3Zn) 2.69 2.66 3.42 3.14 3.57 0.49", "O 160 (In2Ga) 2.80 4.90 4.84 4.32 5.12 0.48", "O 142 (InGaZn) 2.86 -3.49 3.22 2.94 3.35 0.73", "Ga 48 (4 O) 3.01 14.0 -14.4 -14.3 -14.9 0.47", "O 80 (In3Zn) 3.23 1.42 1.42 1.36 1.47 0.87", "O 103 (In2Ga) 3.24 5.33 5.92 5.55 6.13 0.48", "O 121 (InGa2) 3.25 4.65 4.60 4.27 4.85 0.52", "O 115 (InGaZn) 3.31 4.60 4.28 4.05 4.42 0.94", "O 118 (In2Ga) 3.38 5.33 5.47 5.12 5.71 0.35", "Ga 40 (4 O) 3.47 20.8 20.9 21.2 22.0 0.41", "Zn 63 (4 O) 3.53 -9.4 -7.4 -7.4 -7.5 0.97", "O 137 (In3Zn) 3.55 -2.14 -2.62 -2.48 -2.75 0.82", "O 101 (Ga3) 3.56 5.62 5.49 5.16 5.68 0.39", "Ga 37 (4 O) 3.74 -18.4 -16.7 -16.8 -17.4 0.89", "Ga 53 (4 O) 3.80 15.8 14.8 14.8 15.4 0.51", "O 77 (Ga2Zn) 3.90 5.02 4.98 4.60 5.19 0.54", "O 139 (In2Ga) 3.94 5.15 5.20 4.89 5.45 0.31"]}, "run_times": ["r²SCAN ground state, with core levels and field gradients, in VASP, 2 runs (173 to 174 atoms): 574 to 1,103 s each on 16 vCPUs (AMD EPYC, Intel Xeon).", "LAK ground state, with core levels and field gradients, in VASP (173 atoms): 946 s on 16 vCPUs (AMD EPYC).", "HSE06 ground state, with core levels and field gradients, in VASP (173 atoms): 4,323 s on 16 vCPUs (AMD EPYC)."]}